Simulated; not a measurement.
{"formula": "BaAgScS3", "space_group": "Pnma", "property": "refractive index and optical absorption", "method": {"name": "r²SCAN by independent particles, moved to HSE06's gap, without excitons, local fields, phonons or spin–orbit coupling", "program": "dft", "known_error": "In our tests on 54 crystals with direct gaps over 1.2 eV, it missed the refractive index measured below the gap by 3% on average, while Abbe numbers were about a quarter too high, and absorption near the edge was often only half the measured."}, "notes": ["The onsets share the error of HSE06's gap. In our tests on 80 compounds of Cu or Ag, HSE06 missed the measured gap by 0.35 eV on average, and was usually too narrow.", "The remaining notes are on the crystal's structure and ground state.", "r²SCAN puts Cu's and Ag's filled d levels too high, so such a compound's gap is typically 0.6 to 1.1 eV too narrow, and can close."], "caution": "Some of these results are doubtful; see the notes after them.", "structure": {"cell": {"a": 13.721, "b": 4.006, "c": 10.132}, "sites": [["Ag", "4c", 0.0047, 0.25, 0.0959], ["Ba", "4c", 0.2651, 0.25, 0.5464], ["Sc", "4c", 0.4837, 0.25, 0.838], ["S", "4c", 0.1073, 0.25, 0.8612], ["S", "4c", 0.136, 0.25, 0.2666], ["S", "4c", 0.4097, 0.25, 0.0684]], "relaxed_in": "r²SCAN", "starting_structure": "a calculated one from the Open Quantum Materials Database"}, "values": {"refractive_index_at_long_wavelengths": 2.49, "electronic_permittivity": 6.22, "refractive_index_at_589_nm": 2.71, "refractive_index_at_589_nm_by_polarisation": {"along a": 2.62, "along b": 2.76, "along c": 2.76}, "birefringence_at_long_wavelengths": 0.081, "birefringence_at_589_nm": 0.141, "abbe_number": null, "onset_of_direct_absorption_at_1_per_μm_eV": 2.58, "onset_above_band_gap_eV": 0.7, "onset_of_direct_absorption_at_10_per_μm_eV": 3.2, "direct_absorption_at_589_nm_per_μm": 0.34, "efficiency_of_an_ideal_solar_cell_0.5_μm_thick_by_direct_absorption_percent": 11.6}, "ground_state": {"method": "r²SCAN", "program": "dft", "energy_above_hull_meV_per_atom": 22, "magnetic_order": "none"}, "notes_on_the_results": {"notes": ["Every transition is moved up by 0.62 eV, which makes the least direct gap 1.88 eV, as in HSE06. That is also its band gap.", "The transition across r²SCAN's least direct gap, at Γ, is forbidden or nearly so: its Kane energy 2|p|²/m is under 0.01 eV. The first transition at that point whose mean Kane energy is 1 eV or more lies 1.54 eV higher.", "Direct absorption that is under 1 per μm, but can still matter in a thick piece, begins at the least direct gap of 1.88 eV.", "Some polarisation reaches 1 per μm at 2.11 eV, and at 2.71 eV all of them do, a spread of 0.60 eV. By axis, it is first reached at 2.71 eV along a, 2.11 eV along b and 2.57 eV along c. In between, the strongest absorption falls back to 1.1 per μm, at 2.30 eV.", "Up to 9 eV, the mean ε₂, smoothed by 0.1 eV, has peaks of 8.1 at 4.0 eV and 7.8 at 5.5 eV.", "Light of 589 nm lies above the direct gap, so the index there is the real part of a complex one, which we haven't tested and which can change fast with the wavelength. The mean index rises by 0.1997 from 656 to 486 nm, for an Abbe number of 8.6, which doesn't count, since the crystal absorbs at or near those wavelengths.", "Sunlight (AM1.5G) offers 17.5 mA/cm² above the band gap of 1.88 eV, of which a film 500 nm thick on a mirror, with no reflection at its front, absorbs 8.1. With only the radiative loss of a perfect absorber with that gap, a film's efficiency would be 11.6%."]}, "run_times": {"this_property": ["HSE06 single point with band energies (24 atoms, 32 k-points, bands at 2 k-points): 41 s on 32 vCPUs (AMD EPYC).", "r²SCAN single point with independent-particle optics (24 atoms, 36 k-points, 18-point k-mesh for the optics, 259 bands, k·p interpolation between the k-points): 2.5 min on 4 vCPUs (AMD EPYC).", "r²SCAN single point with independent-particle optics (24 atoms, 36 k-points, 1 k-point for the optics, 75 empty bands): 49 s on 4 vCPUs (AMD EPYC).", "Together these used 35 vCPU-minutes."]}}